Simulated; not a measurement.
{"title": "A matched pair for the selective deposition of HfO₂: HfCl₄, with SiMe₂(NMe₂)₂ as the inhibitor, on Si₃N₄ and on SiO₂", "precursor": "HfCl₄ [hafnium tetrachloride]", "inhibitor": "SiMe₂(NMe₂)₂ [bis(dimethylamino)dimethylsilane]", "co-reactant": "H₂O [water]", "series": ["Selective deposition: HfCl₄ [hafnium tetrachloride], after SiMe₂(NMe₂)₂ [bis(dimethylamino)dimethylsilane], on two surfaces. The first is each member in turn, and the second is amorphous SiO₂ with 4.1 OH per nm²", "Selective deposition: HfCl₄ [hafnium tetrachloride], after each inhibitor, on two surfaces. The first is amorphous Si₃N₄ with 4.3 NH₂ and 4.3 NH per nm², and the second is amorphous SiO₂ with 4.1 OH per nm²"], "method": "Plane-wave PAW DFT, on periodic slabs. Learned potentials quenched any glass and proposed the poses and paths, and r²SCAN+rVV10 refined the lowest, so it gives the structures, bond lengths and charges. The other functionals' energies are single points on those structures, with hybrids only where the slab has a gap. A lower pose or path may exist, and only a few sorts of first reaction were searched. On a layer those were up to three sorts at what is left of the surface, and one attack on the inhibitor.", "known_errors": "Such calculations failed our test of whether they predict a measured selectivity. A kinetic rule, which we fixed beforehand, turned their energies into a call of growth on one surface, on the other, or with no selectivity. It was right for 22 of 50 published cases (44%), where always saying “no selectivity” is right for 25. Of the 25 selective cases it got 6 and had 3 backwards, and it called 9 of the other 25 selective. Where all the functionals agreed it was right for 19 of 38. On 24 further cases it got 11, as does that same guess. This tests the slabs, the energies and that rule together, and says nothing of any one energy's accuracy. The simpler comparisons of rates that are given here weren't tested themselves, and neither they nor the methods' agreement should be read as a forecast of whether or where a film grows. Each surface is one small, ideal patch, which is taken to stay as it is. A rate is that of the most reactive site that was found, however scarce, so a face with few such sites can seem as reactive as one with many. Steps, grain boundaries, dirt, later reactions, the precursor's decomposition in the gas and the growth of nuclei are left out, so a ratio of first steps' rates isn't a film's selectivity. This method's transition states missed our check against measurements: r²SCAN+rVV10 put 18 of 19, mostly of small molecules on silicon and metals, lower against the gas than experiments do, and was off by 0.38 eV on average (76% of their mean size, or 3.7 decades in a rate at 250 °C), and rev-vdW-DF2 by 0.30 eV (59%). A second check judged r²SCAN+rVV10's mean errors by pass marks that we fixed beforehand. Its measurements are mostly of small molecules, and its desorptions mostly of weakly bound ones, near 200 K. The 55 free-energy barriers to desorption from metals were 22% off, mostly too high, which passes, but is no better than guessing one value for all (rev-vdW-DF2 was 30% off, mostly too low, and misses). Without Au and Ag r²SCAN+rVV10's error is 32%, which would miss. The 31 on bare oxides and graphite were 18% off, which passes (rev-vdW-DF2 was 29% off, and misses). The 20 prefactors of desorption were 1.5 decades off, mostly too high, which only just passes, but is no better than guessing one value for all. The 16 free-energy barriers to a first reaction on metals were 26% off, mostly too low, which misses (rev-vdW-DF2 was 26% off, mostly too low, and misses). The 14 free-energy barriers to a layer's decomposition on metals were 51% off, mostly too high, which misses, and is no better than guessing one value for all (rev-vdW-DF2 was 50% off, and misses). The worst was four times too high, in a perfect layer that left its fragments no free site, and 3 more layers gave no value. The 10 chances that a precursor reacts at a collision were 4.2 decades off, too high in 8, which misses, and is no better than guessing one value for all (rev-vdW-DF2 was 4.0 decades off, too high in 8, and misses). About half of those references are our estimates from the dose that saturates a face, whereas the calculation is for its best site. The 12 chances that H₂ or CH₄ reacts at a collision with a metal were 1.6 decades off, too high in 12, which passes (rev-vdW-DF2 was 1.0 decades off, too high in 10, and passes). The 43 full layers' densities were 27% off, which misses. On metals the outcome was right for 42 of 43 molecules that react on heating, and 18 of 27 that leave whole, which misses. Another 5 of its slowest cases hadn't ended. No rate was checked for a precursor of Mo, Ru or Hf, on a native oxide, or for any precursor on a layer. The Si₃N₄ slab isn't in its lowest form. The values here count from the slab as it was prepared, unless they say otherwise. The SiO₂ slab isn't in its lowest form. The values here count from the slab as it was prepared, unless they say otherwise.", "definitions": "Energies are electronic ones, in eV, with no zero-point term. A binding energy, a top and a reaction energy count from the surface and the molecule apart, and are negative where they lie lower. A reaction's top is its highest saddle, or what stands in for one, and its products may lie higher still. Its barrier is that top above the whole molecule's bound state, as it's given. No barrier was searched between that state and the gas or a path's start, so the desorption barrier is taken as the binding's size. A reaction's values are those of the site where its path was followed, and its product may lie lower at another. A table of the fastest reaction's rates takes each method's own fastest at each temperature. But on a layer each reaction's way in from the gas was followed too, and gives the top where it's the harder step. A layer's loss counts from the intact layer, with any co-reactant apart. It's that of one of the better-held molecules, so a weaker one may go sooner, and the last ones later. A method that has no value for it is given r²SCAN+rVV10's in the fates. Those and the uptakes are a freshly dosed layer's, before any co-reactant. A star marks what is bound to the surface, and ·H a molecule or ligand that has taken up a hydrogen.", "rates": {"about": "Rates are by transition-state theory, from each named method's energies on r²SCAN+rVV10's structures, with a value for each temperature. The spread is the range of the methods' logarithms. rev-vdW-DF2 and optB88-vdW are close kin, so their agreement shows little. Gases are ideal, with their translation, rigid rotation, symmetry number and spin. Calculated vibrations are r²SCAN+rVV10's harmonic ones, of the whole molecule and of the surface's light atoms that it engages. A small imaginary one counts as real, and any under 50 cm⁻¹ is raised to that. Vibrations from the clean face are r²SCAN+rVV10's harmonic ones for the same sort of state without the inhibitor, so they leave out any entropy that crowding takes. Estimated vibrations come from a rule of ours, which turns a gas's rigid motions into soft vibrations and is fitted to calculated ones, so their prefactors are only typical ones. On 919 calculated states, most of them outside that fit, it misses the free energy's thermal part by 12% on average (about 13-fold in a rate at 280 °C), and by far more with bulky ligands, so it's shifted to match a like calculated state where there is one. Every site is taken to cover 0.2 nm², to match the calculated one, to ignore its neighbours and to trap each molecule that strikes it while it's empty. Desorption follows from that by detailed balance. “At once” marks a constant over kT/h, about 10¹³ s⁻¹, where this theory fails and no spread is given. A reaction's rate is how fast an unreacted site is converted for good, if that were its only reaction. A product can fall back until its by-product leaves, or until a further step uses it up, which is assumed to take a second. Only the time that a site spends unreacted is counted, so a rate can exceed that step's. A layer's group that leaves as a molecule counts as lost only once it's in the gas. The rate includes the wait for a molecule, so it can't exceed the collisions, and methods that all reach that limit may still differ on the barrier. Tunnelling, other conformers and a weakly bound molecule's free gliding are left out, so the spread isn't the whole error. These are single steps on an ideal face, and not rates of growth.", "celsius": [150, 250, 350], "pressures_Pa": {"precursor": 10, "inhibitor": 100, "co-reactant": 100}}, "surfaces": {"Si₃N₄": {"is": "amorphous Si₃N₄ with 4.3 NH₂ and 4.3 NH per nm²", "note": "This is one patch of 1.2 nm² of one glass, whose sites differ from each other and from other patches'. Its top has tetrahedra that share an edge, which may be unusually reactive.", "slab's_band_edges_from_the_vacuum_eV": {"r²SCAN+rVV10": {"highest_filled": -4.53, "lowest_empty": -0.76}, "HSE06-D3(BJ)": {"highest_filled": -5.15, "lowest_empty": -0.75}}}, "SiO₂": {"is": "amorphous SiO₂ with 4.1 OH per nm²", "note": "This is one patch of 1.5 nm² of one glass, whose sites differ from each other and from other patches'. It has strained small rings, and hollows about 5 Å deep.", "slab's_band_edges_from_the_vacuum_eV": {"r²SCAN+rVV10": {"highest_filled": -8.15, "lowest_empty": -1.93}, "HSE06-D3(BJ)": {"highest_filled": -9.09, "lowest_empty": -1.75}}}}, "precursor_on_the_clean_surfaces": {"Si₃N₄": {"cell": "1.16 nm², 105 atoms before the gas, 1×1 k-points and 510 eV", "whole_molecule": {"held_by": "2 bonds between its Hf and the face's N and 1 hydrogen bond between its Cl and the face's H", "shortest_distances_Å": {"its Hf to the face's N": 2.32, "its Cl to the face's H": 2.37}, "its_most_stretched_bond": "Hf–Cl, by 7%", "bader_charge_of_the_bound_molecule_e": -0.2, "binding_energy_eV": {"r²SCAN+rVV10": -2.08, "rev-vdW-DF2": -1.84, "optB88-vdW": -2.03, "HSE06-D3(BJ)": -2.35, "ωB97M-V": -2.29, "spread": "0.51 eV (25%)"}, "vibrations": "calculated", "desorption": {"log10_prefactor_per_second_at_250_C": 17.7, "log10_rate_constant_per_second": {"r²SCAN+rVV10": [-5.6, -1.1, 1.9], "rev-vdW-DF2": [-2.8, 1.1, 3.8], "optB88-vdW": [-5.0, -0.7, 2.3], "HSE06-D3(BJ)": [-8.9, -3.8, -0.3], "ωB97M-V": [-8.2, -3.2, 0.1], "spread": [6.1, 4.9, 4.1]}}}, "fastest_reaction_by_r²SCAN+rVV10_at_250_C": {"equation": "N–H* + HfCl₄ → N–HfCl₃* + HCl", "sort": "exchange of its Cl with the face's N–H", "lengths_at_its_top_Å": {"N–H, parting": 1.52, "Hf–Cl, parting": 4.18, "Hf–N, forming": 2.13}, "reaction_energy_with_the_by_product_in_the_gas_eV": {"r²SCAN+rVV10": -0.81, "rev-vdW-DF2": -0.64, "optB88-vdW": -0.76, "HSE06-D3(BJ)": -1.02, "ωB97M-V": -0.99, "spread": "0.38 eV (47%)"}, "desorption_barrier_of_the_by_product_eV": {"r²SCAN+rVV10": 0.48, "rev-vdW-DF2": 0.44, "optB88-vdW": 0.48, "HSE06-D3(BJ)": 0.49, "ωB97M-V": 0.37, "spread": "0.12 eV (25%)"}, "vibrations": "calculated", "log10_prefactor_per_second_at_250_C": 12.0}}, "SiO₂": {"cell": "1.45 nm², 101 atoms before the gas, 1×1 k-points and 540 eV", "whole_molecule": {"held_by": "2 bonds between its Hf and the face's O and 2 hydrogen bonds between its Cl and the face's H", "shortest_distances_Å": {"its Hf to the face's O": 2.32, "its Cl to the face's H": 2.36}, "its_most_stretched_bond": "Hf–Cl, by 6%", "bader_charge_of_the_bound_molecule_e": -0.04, "binding_energy_eV": {"r²SCAN+rVV10": -1.32, "rev-vdW-DF2": -1.03, "optB88-vdW": -1.28, "HSE06-D3(BJ)": -1.36, "ωB97M-V": -1.44, "spread": "0.41 eV (31%)"}, "vibrations": "calculated", "desorption": {"log10_prefactor_per_second_at_250_C": 17.4, "log10_rate_constant_per_second": {"r²SCAN+rVV10": [3.0, 5.7, 7.6], "rev-vdW-DF2": [6.4, 8.5, 9.9], "optB88-vdW": [3.5, 6.2, 8.0], "HSE06-D3(BJ)": [2.5, 5.4, 7.3], "ωB97M-V": [1.6, 4.6, 6.7], "spread": [4.8, 3.9, 3.2]}}}, "fastest_reaction_by_r²SCAN+rVV10_at_250_C": {"equation": "O–H* + HfCl₄ → O–HfCl₃* + HCl", "sort": "exchange of its Cl with the face's O–H", "lengths_at_its_top_Å": {"O–H, parting": 1.39, "H–Cl, forming": 1.43, "Hf–O, forming": 2.1}, "reaction_energy_with_the_by_product_in_the_gas_eV": {"r²SCAN+rVV10": -0.56, "rev-vdW-DF2": -0.43, "optB88-vdW": -0.59, "HSE06-D3(BJ)": -0.66, "ωB97M-V": -0.67, "spread": "0.24 eV (43%)"}, "desorption_barrier_of_the_by_product_eV": {"r²SCAN+rVV10": 0.5, "rev-vdW-DF2": 0.4, "optB88-vdW": 0.49, "HSE06-D3(BJ)": 0.43, "ωB97M-V": 0.49, "spread": "0.10 eV (20%)"}, "vibrations": "calculated", "log10_prefactor_per_second_at_250_C": 12.5}}}, "inhibitor_on_the_clean_surfaces": {"Si₃N₄": {"cell": "1.16 nm², 105 atoms before the gas, 1×1 k-points and 510 eV", "whole_molecule": {"held_by": "1 hydrogen bond between its N and the face's H", "shortest_distances_Å": {"its N to the face's H": 2.31}, "bader_charge_of_the_bound_molecule_e": 0.0, "binding_energy_eV": {"r²SCAN+rVV10": -0.75, "rev-vdW-DF2": -0.66, "optB88-vdW": -0.92, "HSE06-D3(BJ)": -0.81, "ωB97M-V": -0.87, "spread": "0.26 eV (35%)"}, "vibrations": "calculated", "desorption": {"log10_prefactor_per_second_at_250_C": 18.2, "log10_rate_constant_per_second": {"r²SCAN+rVV10": [10.6, 12.0, 13.0], "rev-vdW-DF2": [11.7, 12.9, "at once"], "optB88-vdW": [8.6, 10.4, 11.7], "HSE06-D3(BJ)": [9.9, 11.5, 12.5], "ωB97M-V": [9.2, 11.0, 12.1], "spread": [3.1, 2.5, null]}}}, "fastest_reaction_by_r²SCAN+rVV10_at_250_C": {"equation": "N–H* + SiMe₂(NMe₂)₂ → N–SiMe₂(NMe₂)* + HNMe₂", "sort": "exchange of its NMe₂ with the face's N–H", "lengths_at_its_top_Å": {"N–H, parting": 1.69, "H–N, forming": 1.07, "Si–N, forming": 2.45}, "desorption_barrier_of_the_by_product_eV": {"r²SCAN+rVV10": 0.43, "rev-vdW-DF2": 0.41, "optB88-vdW": 0.52, "HSE06-D3(BJ)": 0.48, "ωB97M-V": 0.45, "spread": "0.11 eV (26%)"}, "vibrations": "calculated", "log10_prefactor_per_second_at_250_C": 11.3}}, "SiO₂": {"cell": "1.45 nm², 101 atoms before the gas, 1×1 k-points and 540 eV", "whole_molecule": {"held_by": "2 hydrogen bonds between its N and the face's H", "shortest_distances_Å": {"its N to the face's H": 1.6}, "bader_charge_of_the_bound_molecule_e": 0.17, "binding_energy_eV": {"r²SCAN+rVV10": -1.3, "rev-vdW-DF2": -1.23, "optB88-vdW": -1.45, "HSE06-D3(BJ)": -1.28, "ωB97M-V": -1.21, "spread": "0.24 eV (18%)"}, "vibrations": "calculated", "desorption": {"log10_prefactor_per_second_at_250_C": 20.2, "log10_rate_constant_per_second": {"r²SCAN+rVV10": [5.7, 8.5, 10.3], "rev-vdW-DF2": [6.5, 9.1, 10.9], "optB88-vdW": [3.9, 7.0, 9.1], "HSE06-D3(BJ)": [5.9, 8.6, 10.4], "ωB97M-V": [6.7, 9.3, 11.0], "spread": [2.8, 2.3, 1.9]}}}, "fastest_reaction_by_r²SCAN+rVV10_at_250_C": {"equation": "O–H* + SiMe₂(NMe₂)₂ → O–SiMe₂(NMe₂)* + HNMe₂", "sort": "exchange of its NMe₂ with the face's O–H", "lengths_at_its_top_Å": {"O–H, parting": 1.95, "H–N, forming": 1.02, "Si–O, forming": 2.2}, "desorption_barrier_of_the_by_product_eV": {"r²SCAN+rVV10": 0.41, "rev-vdW-DF2": 0.37, "optB88-vdW": 0.54, "HSE06-D3(BJ)": 0.41, "ωB97M-V": 0.45, "spread": "0.17 eV (41%)"}, "vibrations": "calculated", "log10_prefactor_per_second_at_250_C": 11.3}}}, "inhibitor_layers": {"Si₃N₄": {"no_layer": "No layer was built, since by r²SCAN+rVV10 the whole molecule leaves within a second even at 100 °C, and no reaction that was found would leave a lasting product within an hour at 1 kPa and up to 400 °C."}, "SiO₂": {"form": "a layer of SiC₄H₁₂N from SiMe₂(NMe₂)₂, held by Si–O bonds, in place of some of the face's H (SiMe₂(NMe₂)₂ + H* → SiC₄H₁₂N* + C₂H₇N)", "molecules_in_the_cell": 3, "molecules_per_nm2": 2.1, "height_Å": 3.8, "bonds_to_the_face": {"Si–O": {"for_each_molecule": 1.0, "mean_Å": 1.68}}, "share_of_the_face_hidden_from_above": 0.74, "widest_opening_from_above_Å": 4.0, "widest_opening_with_one_missing_Å": 6.1, "face's_protons_left_in_the_cell": {"O–H": 3}, "energy_of_adding_the_first_eV": {"r²SCAN+rVV10": -1.47, "rev-vdW-DF2": -1.4, "optB88-vdW": -1.56, "HSE06-D3(BJ)": -1.49, "ωB97M-V": -1.41, "spread": "0.16 eV (11%)"}, "loss_by_heat": {"equation": "C₄H₁₂NOSi* + H* → C₄H₁₃NOSi", "doubts": ["Some of these results are doubtful; see the notes after them."], "reaction_energy_with_the_by_product_in_the_gas_eV": {"r²SCAN+rVV10": 2.52, "rev-vdW-DF2": 2.26, "optB88-vdW": 2.59, "HSE06-D3(BJ)": 2.54, "ωB97M-V": 2.56, "spread": "0.33 eV (13%)"}, "vibrations": "calculated", "log10_rate_per_molecule_per_second": {"r²SCAN+rVV10": [-11.2, -6.6, -3.4], "rev-vdW-DF2": [-9.2, -4.9, -2.0], "optB88-vdW": [-10.5, -5.7, -2.6], "HSE06-D3(BJ)": [-10.9, -6.3, -3.2], "ωB97M-V": [-10.9, -6.3, -3.2], "spread": [2.0, 1.7, 1.4]}, "notes_on_the_results": {"doubts": ["Another proposed path, which might be lower, came to nothing in DFT.", "A path with a saddle 0.22 eV lower was passed over, for its poorer product or its other stages.", "The layer is crowded, in that its weakest molecule gains 0.5 eV less than a lone one in r²SCAN+rVV10. Any one molecule's loss can relieve that, so a fast loss may only thin the layer."]}}, "loss_by_H₂O": {"equation": "C₄H₁₂NSi* + H₂O → C₄H₁₃NOSi + H*", "doubts": ["Some of these results are doubtful; see the notes after them."], "reaction_energy_with_the_by_product_in_the_gas_eV": {"r²SCAN+rVV10": 0.35, "rev-vdW-DF2": 0.25, "optB88-vdW": 0.52, "HSE06-D3(BJ)": 0.47, "ωB97M-V": 0.52, "spread": "0.27 eV (77%)"}, "vibrations": "calculated", "log10_rate_per_molecule_per_second": {"r²SCAN+rVV10": [-10.5, -8.3, -6.8], "rev-vdW-DF2": [-10.3, -8.2, -6.7], "optB88-vdW": [-10.3, -8.2, -6.7], "HSE06-D3(BJ)": [-11.8, -9.4, -7.7], "ωB97M-V": [-11.7, -9.3, -7.7], "spread": [1.5, 1.2, 1.0]}, "notes_on_the_results": {"doubts": ["The layer is crowded, in that its weakest molecule gains 0.5 eV less than a lone one in r²SCAN+rVV10. Any one molecule's loss can relieve that, so a fast loss may only thin the layer."]}}}}, "precursor_on_a_full_layer": {"SiO₂": {"cell": "1.45 nm², with 152 atoms in the slab and its layer, 1×1 k-points and a cutoff of 540 eV", "whole_molecule": {"held_by": "bonding of its Hf to the face's O, bonding of its Hf to an inhibitor's N and hydrogen bonding of its Cl to the face's H", "shortest_distances_Å": {"its Cl to the face's H": 2.38, "its Hf to an inhibitor's N": 2.51, "its Hf to the face's O": 2.29}, "height_of_its_Hf_above_the_undisturbed_layer's_highest_heavy_atom_Å": -0.4, "bader_charge_of_the_bound_molecule_e": -0.09, "binding_energy_eV": {"r²SCAN+rVV10": -1.1, "rev-vdW-DF2": -0.74, "optB88-vdW": -1.0, "HSE06-D3(BJ)": -1.06, "ωB97M-V": -1.35, "spread": "0.61 eV (55%)"}, "vibrations": "estimated", "desorption": {"log10_prefactor_per_second_at_250_C": 17.4, "log10_rate_constant_per_second": {"r²SCAN+rVV10": [4.7, 7.1, 8.8], "rev-vdW-DF2": [8.9, 10.5, 11.6], "optB88-vdW": [5.8, 8.1, 9.6], "HSE06-D3(BJ)": [5.1, 7.4, 9.0], "ωB97M-V": [1.6, 4.7, 6.7], "spread": [7.3, 5.8, 4.9]}}}}}, "precursor_on_a_layer_with_one_molecule_missing": {"SiO₂": {"cell": "1.45 nm², with 135 atoms in the slab and its layer, 1×1 k-points and a cutoff of 540 eV", "whole_molecule": {"held_by": "bonding of its Hf to the face's O, bonding of its Hf to an inhibitor's N and hydrogen bonding of its Cl to the face's H", "shortest_distances_Å": {"its Cl to the face's H": 2.46, "its Hf to an inhibitor's N": 2.49, "its Hf to the face's O": 2.26}, "height_of_its_Hf_above_the_undisturbed_layer's_highest_heavy_atom_Å": -0.7, "bader_charge_of_the_bound_molecule_e": -0.1, "binding_energy_eV": {"r²SCAN+rVV10": -1.16, "rev-vdW-DF2": -0.82, "optB88-vdW": -1.07, "HSE06-D3(BJ)": -1.2, "ωB97M-V": -1.4, "spread": "0.58 eV (50%)"}, "vibrations": "estimated", "desorption": {"log10_prefactor_per_second_at_250_C": 18.0, "log10_rate_constant_per_second": {"r²SCAN+rVV10": [4.1, 6.8, 8.5], "rev-vdW-DF2": [8.1, 10.0, 11.3], "optB88-vdW": [5.1, 7.6, 9.2], "HSE06-D3(BJ)": [3.6, 6.4, 8.2], "ωB97M-V": [1.2, 4.4, 6.6], "spread": [6.9, 5.6, 4.7]}}}, "fastest_reaction_by_r²SCAN+rVV10_at_250_C": {"equation": "O–H* + HfCl₄ → O–HfCl₃* + HCl", "doubts": ["Some of these results are doubtful; see the notes after them."], "sort": "exchange of its Cl with the face's O–H", "lengths_at_its_top_Å": {"O–H, parting": 2.2, "H–Cl, forming": 1.32, "Hf–O, forming": 2.01}, "reaction_energy_with_the_by_product_in_the_gas_eV": {"r²SCAN+rVV10": -0.53, "rev-vdW-DF2": -0.35, "optB88-vdW": -0.58, "HSE06-D3(BJ)": -0.57, "ωB97M-V": -0.74, "spread": "0.39 eV (74%)"}, "vibrations": "from the clean face and estimated", "log10_prefactor_per_second_at_250_C": 13.1, "notes_on_the_results": {"doubts": ["Its saddle is so flat that the precursor's and the reacting atoms' vibrations show no unstable mode, so it may be only a shoulder.", "In the learned potential its products didn't keep the equation's bonds while they lay together on the surface, so only their energy apart is given.", "The search met a form of the layer that lies 0.30 eV below the one that it was given, and its energies count from that."]}}, "other_reactions": [{"equation": "O–[C₄H₁₂NSi]* + HfCl₄ → O–HfCl₃* + [C₄H₁₂NSi]Cl, where the inhibitor's group is in square brackets", "r²SCAN+rVV10": {"reaction_energy_with_the_by_product_in_the_gas_eV": 0.0}, "notes_on_the_results": {"doubts": ["The search met a form of the layer that lies 0.30 eV below the one that it was given, and its energies count from that."]}}], "notes_on_the_results": {"doubts": ["The search met a form of the layer that lies 0.30 eV below the one that it was given, and its energies count from that."]}}}, "comparison": {"about": "These are calculated steps on ideal slabs, and no forecast of whether or where a film grows, even where the methods agree. A rule that we built on such steps called 22 of 50 published cases of selective deposition rightly (44%), where always saying “no selectivity” gets 25. What follows comes from the same states as the rates above. The precursor's uptake is how often an empty site gains it for at least a second. Where the bound molecule stays that long, every collision is assumed to count, less any that a calculated saddle before that state turns back. Otherwise it's the collisions times the chance of its likeliest reaction that leaves its central atom there. It has a range where a product can fall back or carry that atom off, or where the whole molecule, if it ignored its neighbours, would fill most sites but leaves within a second, as the further step that uses that state up takes a second or no time. Where r²SCAN+rVV10 has a by-product leave within that second, its calculated exit is the further step, and gives no range. By our own criterion the inhibitor stays where a lone molecule takes the layer's form within 100 s at 100 Pa, and then can't return to the gas within a second. A form that loses an H to a metal, or an acidic one to a bare metallic nitride's N or a metal's adsorbed O (whose hop to the metal is assumed), stays instead unless it's over 0.2 eV uphill in free energy, with that H adsorbed or gone as H₂ at 0.1 Pa, and always where we lack the H's energy. The layer is then taken to be complete, unless heat removes one of its molecules, or takes one over the top of a scission on a metal (other than a β hydrogen's), within a second, which may only thin it, and the precursor then has no rate. Nor has it where a form that wouldn't last crosses such a top, or loses one of two fragments other than H, sooner than it returns to the gas. Otherwise, where no form stays the surface is taken to be clean, though a few molecules may still break there, and where only another form does, whose layer wasn't calculated, the precursor has no rate. A layer is full by our own cut-off on what a further molecule gains, and a missing molecule's site is as it was before the inhibitor came. Further bonds, cross-links and reactions of a molecule's leftover ligands are left out, and only a few sorts of loss were searched. A form that has given off a by-product is assumed not to return, though on a hydroxylated oxide it might, by taking a neighbouring OH's proton.", "the_inhibitor's_fate": {"Si₃N₄": {"r²SCAN+rVV10": ["reacts too slowly to stay", "reacts too slowly to stay", "reacts too slowly to stay"], "rev-vdW-DF2": ["reacts too slowly to stay", "reacts too slowly to stay", "reacts too slowly to stay"], "optB88-vdW": ["reacts too slowly to stay", "reacts too slowly to stay", "reacts too slowly to stay"], "HSE06-D3(BJ)": ["reacts too slowly to stay", "reacts too slowly to stay", "reacts too slowly to stay"], "ωB97M-V": ["reacts too slowly to stay", "reacts too slowly to stay", "reacts too slowly to stay"]}, "SiO₂": {"r²SCAN+rVV10": ["stays", "stays", "stays"], "rev-vdW-DF2": ["stays", "stays", "stays"], "optB88-vdW": ["stays", "stays", "stays"], "HSE06-D3(BJ)": ["stays", "stays", "stays"], "ωB97M-V": ["stays", "stays", "stays"]}}, "log10_of_the_precursor's_uptake_on_Si₃N₄_over_that_on_SiO₂": {"without the inhibitor": {"r²SCAN+rVV10": [0.0, 0.0, 0.0], "rev-vdW-DF2": [0.1, 0.4, 1.0], "optB88-vdW": [0.0, 0.0, 0.1], "HSE06-D3(BJ)": [0.0, 0.0, 0.0], "ωB97M-V": [0.0, 0.0, 0.0], "spread": [0.1, 0.4, 1.0]}}, "at_250_C": {"the inhibitor": "By r²SCAN+rVV10, on Si₃N₄ the inhibitor reacts too slowly to stay, and on SiO₂ it stays. On SiO₂ one more molecule would still lower the free energy, by up to 0.5 eV, so a real layer may be denser, and may block better. On SiO₂ each of its molecules keeps a reactive group on its Si, whose further reactions are left out.", "without the inhibitor": "By r²SCAN+rVV10, on Si₃N₄ the precursor binds by 2.1 eV and stays, and is assumed to be taken up at every collision, which is an upper limit, as any barrier on its way in is left out. On SiO₂ the precursor is taken up by reacting (O–H* + HfCl₄ → O–HfCl₃* + HCl), at about 10^4 s⁻¹. Its calculated uptake is within tenfold on the two by all 5 methods. It's over 1 s⁻¹ on both by all 5 methods."}}, "run_times": {"about": "Measured hours of all the calculations that this pair draws on, most of which other records share. A card is a GPU.", "programs": ["dft", "dft", "PET-MAD-S 1.6.0", "simple-dftd3 1.7"], "r²SCAN+rVV10": {"core_hours": 294.93}, "rev-vdW-DF2": {"core_hours": 15.06}, "optB88-vdW": {"core_hours": 15.81}, "HSE06-D3(BJ)": {"core_hours": 19.83, "card_hours": 0.22}, "ωB97M-V": {"core_hours": 30.96, "card_hours": 0.43}, "searches, and other runs": {"core_hours": 323.97, "card_hours": 0.18}}}